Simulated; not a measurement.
{"film": "amorphous InGaZnO₄ of low density (5.53 g/cm³)", "defect": "one H in an oxygen vacancy", "method": "Plane-wave PAW DFT in VASP 6.6.1, with the potentials In_d, Ga_d_GW, Zn, O and H, at 450 eV, in a periodic amorphous cell of about 72 metal atoms, made self-consistent at the one k-point (¼, ¼, ¼). Each run begins with a rough one in PBEsol, which in a charged cell gives a BRMIX warning, as it starts from neutral atoms. Every run is a single point at a structure that r²SCAN relaxed in our DFT code, in a cell that a learned potential had quenched. A defect's structure is a minimum from a search about one site. It needn't be the lowest there, nor its charge the stable one. The cell has one defect for about 100 O, and a uniform background cancels any charge. Its O are matched to the perfect film's by the least movement, which also names any vacant site, and a distance from the defect is from the nearest of that site and its H. r²SCAN and LAK are meta-GGAs, and HSE06 is a screened hybrid. A quadrupole coupling, as NMR sees it, is C_Q = eQV_zz/h, where V_zz is the largest principal value in size of the electric field gradient at the nucleus, with the atoms at rest and no spin. η is that tensor's asymmetry, from 0 to 1, and near 1 the sign of C_Q means little. Q is 2.85783 for ²H, −25.58 for ¹⁷O, 772 for ¹¹⁵In, 107 for ⁷¹Ga and 122 for ⁶⁷Zn, in mb (Pyykkö, Mol. Phys. 116, 1328, 2018), the last good to 8%. The cores are frozen, so their polarisation is left out. The atoms described are any H, any hydroxyl's O, the nearest metal to any H on metal and, where electrons are trapped, the nearby metal or pair of metals whose spheres gain most s electrons in r²SCAN. Beside an H, those must also match the metals that hold the electrons in our DFT code. If that leaves no O or no metal, the most changed one is added, which is that within 4 Å whose 1s level the defect moves most, up or down. In, Ga and Zn count as bonded to O within 2.65, 2.35 and 2.5 Å, and to H within 2.45, 2.2 and 2.25, and H to O within 1.3.", "film's_making": "The film is modelled by 8 cubic, periodic and stoichiometric cells of 168 atoms, with no surface and no hydrogen of their own. A learned potential cooled each from a melt, at 10 K/ps from 1,900 to 700 K, in a swollen box that it then released, which left it less dense, with wider voids. r²SCAN relaxed the cells to zero pressure, though a cube keeps a shear stress of about 1 GPa, and aged them: it put a vacancy (neutral, and +2) or a proton at each O, or a hydride beside each metal atom, relaxed, undid that and relaxed again, and kept any form that was over 0.04 eV lower with no O–O or metal–metal bond. A wider search can still find lower ones. A sputtered or ALD film isn't made so, and its structure may differ.", "known_errors": "Against PySCF's r²SCAN with all electrons in 11 small molecules, the gradients at In, Ga and Zn were on average 10 to 12% too small with the usual potentials, and 2 to 4% with semicore ones, which free the next s and p shells. With either they were about 4% too small at O, and 3% too large at H. In four cells of amorphous InGaZnO₄, semicore potentials raised In's by 10%, Ga's by 9% and Zn's by 4%. No value here is corrected for that. In five defects' cells with the usual potentials, a cutoff of 600 eV or four k-points moved an element's in r²SCAN by under 1% on average. No larger cell was tried, and no second code has repeated a film.", "lab_check": "Against seven measured couplings of Zn, Ga and O in crystalline oxides and hydroxides, r²SCAN's median miss was 20%, which misses our bar of 15%, LAK's 20% and HSE06's 18%. r²SCAN's were 20 to 26% too small at three Ga, 43% at the one Zn, and up to 17% too large at three O. With semicore potentials, which we tried afterwards, its median miss was 18%. We found none at In or H, or in a film.", "series": "Quadrupole couplings: single H atoms in oxygen vacancies in amorphous InGaZnO₄ of low density (5.53 g/cm³)", "cell": {"name": "cell 2, site 81", "atoms_with_no_defect": "In24 Ga24 Zn24 O96", "side_Å": 12.94, "film's_density_g/cm³": 5.53}, "charge": "−1", "hydrogen_is": "H on metal", "metals_about_the_vacant_site_in_the_perfect_film": "In2Ga", "atoms_within_4_Å_of_the_defect_or_described_below,_by_their_numbers_in_this_cell,_xyz_in_Å": "the vacant site: -1.00 -0.88 -0.27; H 167: 0.00 0.00 0.00; In 6: -1.19 -0.22 -1.53; Ga 35: 0.17 0.81 1.46; In 15: -2.53 -2.27 -0.23; O 129: 0.85 -0.99 1.90; O 163: 0.40 2.39 0.44; O 86: 0.23 1.14 -2.25; O 91: 0.59 -3.11 -0.80; O 136: -2.53 1.34 -1.04; In 3: 1.92 -2.08 0.48; O 77: -1.63 1.05 2.14; O 123: -3.67 -1.13 1.24; Ga 44: 0.74 2.67 -1.34; Ga 39: -0.12 -3.00 -2.50; Zn 62: -2.48 -0.75 2.59; O 122: -0.21 -1.43 -3.45; O 151: -3.29 -0.65 -2.80; O 97: 1.42 1.47 2.77; O 93: -1.89 -3.50 -2.33; O 81: 3.11 -1.21 -1.07; O 94: -2.01 -4.03 0.95; In 14: -2.86 2.32 0.79; Zn 67: -0.25 -4.57 0.07; Ga 41: -4.17 0.87 -1.76; Zn 54: 2.66 -0.17 2.90", "about_this_form": ["A wider search in r²SCAN has since found a lower form at this site and charge.", "In r²SCAN this form's highest filled level lies over the conduction edge or within 0.3 eV of it, so in a larger cell the band may take its electrons.", "Its H is bonded as at charge +1, and metals nearby trap the two further electrons. Except in Ga-rich films with no In, such forms nearly always lie over their site's form at +1 in HSE06, even with the Fermi level at the conduction edge."], "nuclei": [{"nucleus": "²H of atom 167", "is": "an H on metal", "neighbours_(and_how_many_O_each_metal_has)": "Ga at 1.68 Å (4 O), In at 1.95 Å (4 O); nearest O at 2.31 and 2.46 Å", "C_Q_MHz": {"r²SCAN": 0.07, "LAK": 0.072, "HSE06": 0.072}, "η": {"r²SCAN": 0.21, "LAK": 0.21, "HSE06": 0.22}}, {"nucleus": "¹⁷O of atom 129", "is": "the most changed O within 4 Å", "neighbours_(and_how_many_O_each_metal_has)": "Ga at 1.98 Å (4 O), Zn at 2.01 Å (4 O), In at 2.09 Å (5 O), Zn at 2.22 Å (5 O)", "from_the_defect_Å": 2.31, "in_the_perfect_film": "Ga at 1.86 Å (4 O), Zn at 2.09 Å (4 O), In at 2.11 Å (5 O), Zn at 2.20 Å (5 O)", "moved_from_there_Å": 0.13, "in_the_perfect_film_in_r²SCAN": {"C_Q_MHz": 3.8, "η": 0.67}, "C_Q_MHz": {"r²SCAN": 3.61, "LAK": 3.41, "HSE06": 3.77}, "η": {"r²SCAN": 0.96, "LAK": 0.97, "HSE06": 1.0}}, {"nucleus": "⁷¹Ga of atom 35", "is": "the nearest metal to an H on metal", "neighbours": "O at 1.90, 1.93, 1.93 and 1.98 Å; H at 1.68 Å; nearest metal Zn at 3.03 Å", "from_the_defect_Å": 1.68, "in_the_perfect_film": "O at 1.82, 1.86, 1.89 and 1.91 Å; nearest metal Zn at 3.15 Å", "moved_from_there_Å": 0.82, "in_the_perfect_film_in_r²SCAN": {"C_Q_MHz": -16.6, "η": 0.49}, "C_Q_MHz": {"r²SCAN": 12.7, "LAK": 12.9, "HSE06": 13.1}, "η": {"r²SCAN": 0.12, "LAK": 0.12, "HSE06": 0.13}}, {"nucleus": "¹¹⁵In of atom 15", "is": "a metal with a share of the trapped electrons", "neighbours": "O at 2.15, 2.17, 2.18 and 2.52 Å; nearest metal In at 2.77 Å", "from_the_defect_Å": 2.07, "in_the_perfect_film": "O at 2.06, 2.10, 2.11, 2.17 and 2.23 Å; nearest metal Zn at 3.05 Å", "moved_from_there_Å": 0.26, "s_electrons_gained_in_r²SCAN": 0.17, "in_the_perfect_film_in_r²SCAN": {"C_Q_MHz": 297, "η": 0.67}, "C_Q_MHz": {"r²SCAN": -316, "LAK": -333, "HSE06": -337}, "η": {"r²SCAN": 0.48, "LAK": 0.43, "HSE06": 0.47}}, {"nucleus": "¹¹⁵In of atom 6", "is": "a metal with a share of the trapped electrons", "neighbours": "O at 2.10, 2.11, 2.48 and 2.49 Å; H at 1.95 Å; nearest metal In at 2.77 Å", "from_the_defect_Å": 1.43, "in_the_perfect_film": "O at 2.06, 2.11, 2.11, 2.17, 2.26 and 2.60 Å; nearest metal Ga at 3.02 Å", "moved_from_there_Å": 0.66, "s_electrons_gained_in_r²SCAN": 0.12, "in_the_perfect_film_in_r²SCAN": {"C_Q_MHz": -167, "η": 0.57}, "C_Q_MHz": {"r²SCAN": -280, "LAK": -295, "HSE06": -304}, "η": {"r²SCAN": 0.57, "LAK": 0.53, "HSE06": 0.54}}], "other_atoms_within_4_Å": {"columns": "the atom (and its neighbours), its distance from the defect in Å, C_Q in MHz in the perfect film in r²SCAN, the same here in r²SCAN, LAK and HSE06, and η here in r²SCAN", "rows": ["O 163 (Ga2Zn) 2.46 -5.31 -3.93 -3.69 -4.17 0.79", "O 86 (In2Ga) 2.53 5.40 5.84 5.29 6.12 0.34", "O 91 (InGaZn, was InGaZn2) 2.79 3.30 5.11 4.82 5.29 0.22", "O 136 (In2Ga) 2.80 4.36 4.22 3.85 4.48 0.40", "In 3 (5 O) 2.87 -98 -86 -85 -92 0.76", "O 77 (InGaZn2) 2.88 -1.94 -2.12 -2.00 -2.20 0.78", "O 123 (In2Zn) 3.08 5.45 4.89 4.55 5.16 0.58", "Ga 44 (4 O, was 5 O) 3.08 -14.5 13.8 13.6 14.1 0.83", "Ga 39 (4 O) 3.19 -18.6 -11.1 -11.2 -11.7 0.64", "Zn 62 (3 O, was 4 O) 3.23 42.3 50.3 50.7 50.8 0.79", "O 122 (In2GaZn, was InGaZn) 3.32 4.76 4.91 4.52 5.11 0.38", "O 151 (In2Ga2) 3.42 2.91 -3.10 -3.01 -3.23 0.85", "O 97 (Ga2Zn2, was GaZn2) 3.44 3.04 -4.86 -4.57 -5.09 0.85", "O 93 (InGaZn2) 3.45 3.90 3.20 3.08 3.40 0.62", "O 81 (InZn2) 3.50 4.49 4.50 4.25 4.60 0.53", "O 94 (In2GaZn) 3.53 2.77 -2.96 -2.81 -3.02 0.89", "In 14 (5 O) 3.76 -211 -232 -229 -246 0.65", "Zn 67 (4 O, was 5 O) 3.79 -17.8 -20.6 -20.9 -21.6 0.34", "Ga 41 (5 O) 3.91 25.5 20.7 21.0 21.4 0.97", "Zn 54 (5 O) 3.94 16.1 13.4 13.5 13.8 0.65"]}, "run_times": ["r²SCAN ground state, with core levels and field gradients, in VASP, 2 runs (168 atoms): 748 to 1,280 s each on 16 vCPUs (AMD EPYC, Intel Xeon).", "LAK ground state, with core levels and field gradients, in VASP (168 atoms): 745 s on 16 vCPUs (AMD EPYC).", "HSE06 ground state, with core levels and field gradients, in VASP (168 atoms): 3,952 s on 16 vCPUs (AMD EPYC)."]}